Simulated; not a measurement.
{"formula": "La3Ni2O6", "space_group": "I4/mmm", "property": "pair of antisites", "of": {"defect": "La and Ni on each other's sites", "charge": 0}, "method": {"name": "r²SCAN+U (U = 2.4 eV on Ni) supercell, relaxed in a fixed cell", "program": "dft", "known_error": "It wasn't checked against measurement; in seven tests a larger cell changed it by up to 0.34 eV, and may change it by more where the two atoms aren't neighbours or leave their sites."}, "notes": ["An element's sites are numbered in the order in which the structure lists them.", "The remaining notes are on the crystal's structure and ground state.", "r²SCAN+U can choose the wrong magnetic order, or give one to a crystal that really has none."], "caution": "The crystal's structure or ground state is in some doubt; see the notes after the results.", "structure": {"cell": {"a": 3.961, "c": 19.421}, "sites": [["La", "2a", 0, 0, 0], ["La", "4e", 0, 0, 0.1838], ["Ni", "4e", 0, 0, 0.4169], ["O", "4d", 0, 0.5, 0.25], ["O", "8g", 0, 0.5, 0.0833]], "relaxed_in": "r²SCAN+U (U = 2.4 eV on Ni)", "starting_structure": "a measured one from the Crystallography Open Database"}, "values": {"energy_to_exchange_two_nearby_atoms_eV": null}, "ground_state": {"method": "r²SCAN+U", "program": "dft", "energy_above_hull_meV_per_atom": 121, "magnetic_order": "ferromagnetic", "kind_of_order_is_decided_in_this_method": false}, "notes_on_the_results": {"notes": ["Its energy isn't settled. The crystal itself has a lower form, into which the defect lets it relax. With both atoms back on their own sites, the supercell of 99 atoms relaxes to 7 meV per atom under the crystal, or 0.69 eV in all. There Ni has moved furthest, by 0.21 Å, and to within 0.1 Å the space group is Fmmm. In a metal, so small a gain may come from the sampling of k-points. In a supercell of 99 atoms that repeats every 11.9 Å, the calculation gave 2.46 eV for the exchange of La2–Ni (3.42 Å). The swap is set against the supercell relaxed without it, which lies 0.69 eV under the undistorted crystal. The cell's net moment changed by +2.00 μB. A lone swap's energy in this crystal may be very different, so nothing here counts as a value. A learned potential (PET-OMat) finds the crystal itself ready to distort, as DFT does, so DFT started from the undistorted crystal. Other minima weren't looked for, and one may be lower.", "The remaining notes are on the crystal's structure and ground state.", "Started from a learned potential's guess instead, DFT relaxes the crystal into another form, with space group I4/mmm and 14.07 Å³ per atom, which is 30 meV per atom lower, and which the energy above the hull doesn't count.", "The lowest calculated mixture of competing phases rests on the fitted energy of Ni, with which that metal's compounds are usually off by 0.1 eV for each of its atoms, and seldom by over 0.3. Alloys and other metal-rich compounds of Ni are left out in r²SCAN+U, and one of them might lower the mixture.", "The magnetic order is undecided, since the lowest states are too close to rank with confidence.", "The Ni ions lie on a symmetry axis and, by a rough count from the net moment, may have their d level partly filled, and no run started from a Jahn–Teller distortion that alternates from ion to ion. So r²SCAN+U could have missed a gap that needs such a distortion, or an order of the orbitals or charges.", "The crystal comes out as a metal with its U, which suits insulators: a U favours moments, and an order of charges or orbitals that would open a gap can be missed."]}, "run_times": {"this_property": ["The learned potential PET-OMat, relaxations of a supercell with an antisite pair (99 atoms, 2 defect positions): 31 s on 16 vCPUs (Intel Xeon).", "r²SCAN+U relaxation in a fixed cell, 4 runs (99 atoms, 16 k-points, spin-polarised): from 13 min (7 steps) to 79 min (29 steps) on 16 vCPUs (AMD EPYC), summing to 2.3 h.", "r²SCAN+U single point, 3 runs (spin-polarised): from 17 s (11 atoms, 1,125 k-points) to 11 min (99 atoms, 16 k-points) on 16 vCPUs (AMD EPYC), summing to 21 min.", "r²SCAN+U single point (11 atoms, 144 k-points, spin-polarised): 13 s on 4 vCPUs (AMD EPYC).", "r²SCAN+U single point, 2 runs (99 atoms, 5×5×5 k-mesh, spin-polarised): 26 to 77 min each on 32 vCPUs.", "Together these used 98 vCPU-hours.", "Its runs, timed or not, include those on the perfect crystal."]}}